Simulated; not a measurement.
{"formula": "PbO", "space_group": "Aem2", "property": "relaxed structure and formation energy", "method": {"name": "r²SCAN+rVV10", "program": "dft", "known_error": "On layered crystals in our tests, it missed measured formation enthalpies by 0.08 eV per atom and volumes by 1.9% on average. Its competing phases and elements may have used any of our builds. Put on one zero, their energies agreed within 0.13 meV per atom in nine of ten, but about one magnetic run in fifty ended in another state."}, "notes": ["A learned potential took the relaxation's first steps, and DFT finished it. No distortion of lower symmetry was looked for, except any that an order of spins or orbitals brings, so the crystal may be unstable against one.", "The values with spin–orbit coupling rest on a further run, with no atom moved. All the others leave it out. In our tests on four compounds of Pb, formation energies lay 0.12 eV per atom below measured enthalpies on average without the coupling, and 0.03 below with it.", "The hull is built from a list of measured and predicted phases of these elements, in the same method. Most of those were relaxed by a learned potential and then loosely by DFT, which in a few left the potential's cell as it was.", "Without spin–orbit coupling, which lowers free atoms of Tl, Pb, Bi and Po, the cohesive energy is too high.", "The formation energy is relative to fcc Pb and O₂ molecules.", "The gap in r²SCAN+rVV10 is typically 20 to 30% too narrow, by our tests.", "With spin–orbit coupling a gap in r²SCAN+rVV10 is usually too narrow, so it needn't be nearer the real one than the gap without."], "caution": "Some of these results are doubtful; see the notes after them.", "structure": {"cell": {"a": 6.057, "b": 4.871, "c": 5.07}, "sites": [["Pb", "4c", 0.229, 0.25, 0], ["O", "4c", 0.1344, 0.25, 0.444]], "relaxed_in": "r²SCAN+rVV10", "before_relaxation": {"source": "a calculated one from the Open Quantum Materials Database", "space_group": "Aem2", "cell": {"a": 6.17, "b": 4.925, "c": 5.06}, "sites": [["Pb", "4c", 0.2276, 0.25, 0], ["O", "4c", 0.136, 0.25, 0.4563]]}}, "values": {"formation_energy_eV_per_atom": -1.236, "energy_above_hull_meV_per_atom": 36, "cohesive_energy_eV_per_atom": 4.21, "band_gap_eV": 2.06, "gap_is_direct": false, "least_direct_gap_eV": 2.31, "density_g_per_cm3": 9.91, "volume_Å3_per_atom": 18.7, "magnetic_order": "none", "formation_energy_with_spin_orbit_eV_per_atom": -1.116, "band_gap_with_spin_orbit_eV": 1.87, "least_direct_gap_with_spin_orbit_eV": 2.1, "dimensions_of_bonding": 2, "is_polar": true, "nearest_neighbours_Å": {"Pb–O": 2.22}, "neighbours": {"Pb": "5 O (4 at 2.22 to 2.52 and 1 at 2.88 Å)", "O": "5 Pb (4 at 2.22 to 2.52 and 1 at 2.88 Å)"}, "shortest_distances_of_other_pairs_Å": {"Pb–Pb": 3.52}, "lowest_mixture_of_other_formulas": [{"formula": "Pb5O6", "space_group": "P2_1/c", "share_of_atoms": 0.917, "formation_energy_eV_per_atom": -1.172, "structure_is_by_analogy": true}, {"formula": "Pb", "share_of_atoms": 0.083}], "energy_above_that_mixture_meV_per_atom": -161}, "measured": ["Measured on PbO (α, P4/nmm): band gap 1.96 eV (direct).", "Measured on PbO (phase not stated): band gap 2.0 eV.", "Measured on PbO (litharge (α, tetragonal), P4/nmm): band gap 1.9 eV.", "Measured on PbO (red, P4/nmm): cohesive energy 3.4214 eV per atom (0 K).", "Measured on PbO (phase not stated): cohesive energy 662 kJ/mol (heats of formation).", "Measured on PbO (phase not stated): cohesive energy 3.43 eV per atom (heats of formation).", "Measured on PbO (phase not stated): density 9.21 g/cm³.", "Measured on PbO (litharge, P4/nmm): density 9.14 g/cm³.", "Measured on PbO (phase not stated): density 9.3 g/cm³.", "Measured on PbO (litharge (red), P4/nmm): formation enthalpy -219 kJ/mol (298.15 K).", "Measured on PbO (phase not stated): formation enthalpy -217.32 kJ/mol (298.15 K).", "Measured on PbO (phase not stated): formation enthalpy -219 kJ/mol (298 K).", "Measured on PbO (P4/nmm): smallest direct gap 2.84 eV (300 K, optical absorption).", "Measured on PbO (P4/nmm): volume 19.83 Å³/atom (295 K, diffraction).", "Measured on PbO (P4/nmm): volume 19.84 Å³/atom (diffraction)."], "notes_on_the_results": {"notes": ["In a separate calculation of its elastic constants at 0 K, a strain lowered the structure's energy, so it came out mechanically unstable. These values are for it undistorted.", "Through its 5 O, Pb shares edges with 8 Pb, and corners with 4 Pb (Pb–O–Pb 151 to 154°).", "The strongest bonds, judged by their lengths, form layers, and the shortest contact between those is Pb–O at 3.87 Å.", "The crystal lies 36 meV per atom above another structure of this formula, a measured one (COD 9012701) in space group P4/nmm. That structure has a formation energy of −1.271 eV per atom and 19.9 Å³ per atom, and is listed with 4 atoms in its primitive cell. On its own mesh of k-points, that structure's gap is 1.6 eV in r²SCAN+rVV10.", "No moments survive from a start with parallel spins.", "The band gap is indirect, from Γ to a point near k = (0.5, 0.39, 0.39). The least direct gap lies at a point near k = (0.5, 0.38, 0.38). Here k is in the reciprocal axes of the conventional cell."]}, "run_times": {"relaxation_and_ground_state": ["The learned potential PET-MAD, first guess at the structure, which DFT may not use (4 atoms): 10 s on 4 vCPUs (Intel Xeon).", "r²SCAN+rVV10 single point, 2 runs (4 atoms): 5 s (96 k-points) and 9 s (128 k-points, spin-polarised) on 4 vCPUs (AMD EPYC).", "r²SCAN+rVV10 relaxation, 2 runs (4 atoms): 12 s (128 k-points, 8 steps) and 16 s (480 k-points, 5 steps) on 4 vCPUs (AMD EPYC).", "r²SCAN+rVV10 single point with band energies, 4 runs (4 atoms, 128 k-points): from 6 s (bands at 20 k-points) to 11 s (bands at 146 k-points) on 4 vCPUs (AMD EPYC), summing to 30 s.", "r²SCAN+rVV10+SOC single point with band energies (4 atoms, 96 k-points, bands at 14 k-points): 9 s on 4 vCPUs (AMD EPYC).", "r²SCAN+rVV10+SOC single point with band energies (4 atoms, 96 k-points, with a search for the band edges over many further k-points): 5 s on 16 vCPUs (AMD EPYC).", "Together these used 7.4 vCPU-minutes."]}}